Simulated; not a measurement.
{"formula": "Li2CuP", "space_group": "P6_3/mmc", "property": "Bader charges", "method": {"name": "r²SCAN, with Bader's analysis of the density", "program": "our DFT code", "known_error": "In our tests on over 100 crystals, our DFT code's and VASP's mean charges of an element differed by 0.01 e in the median, and by about 0.3 e at most, in perchlorates, where our DFT code's match a calculation with all the electrons."}, "notes": ["A Bader charge is not an oxidation state: in a salt it's usually smaller, and in an alloy it also counts how the atoms share the space.", "Our own script averages the atoms' charges, and gives any maximum of the density on a bond between two like atoms of a non-metal or metalloid to those atoms.", "Electrons between the atoms, as in an electride, count as an atom's unless the density has a maximum there."], "caution": "The crystal's structure or ground state is in some doubt; see the notes after the results.", "values": {"mean_charges_e": {"Li": 0.86, "Cu": -0.11, "P": -1.61}, "mean_basin_volumes_Å3": {"Li": 3.5, "Cu": 17.6, "P": 29.0}}, "structure": {"cell": {"a": 3.995, "c": 7.738}, "sites": [["Li", "4f", "1/3", "2/3", 0.585], ["Cu", "2b", 0, 0, 0.25], ["P", "2c", "1/3", "2/3", 0.25]], "relaxed_in": "r²SCAN", "starting_structure": "a measured one from the Crystallography Open Database"}, "ground_state": {"method": "r²SCAN", "program": "our DFT code", "energy_above_hull_meV_per_atom": 0, "magnetic_order": "none"}, "notes_on_the_results": {"notes": ["The remaining notes are on the crystal's structure and ground state.", "Learned potentials relaxed some other structures of this formula and put them higher, and DFT didn't calculate them, so one may still be lower."]}, "run_times": {"this_property": ["Our DFT code, r²SCAN single point with Bader charges (8 atoms, 1,029 k-points): 11 s on 4 vCPUs (AMD EPYC)."]}}